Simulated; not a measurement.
{"formula": "La2Ag2O2TeSe", "space_group": "P4mm", "property": "band gap under pressure", "method": {"name": "r²SCAN, from cells of slightly less and more volume with the shape and atoms relaxed, at 0 K", "program": "dft", "known_error": "In our tests of r²SCAN on nine mostly stiff crystals without moments, the gap's dE/d ln V was on average 1.0 eV from the measured one and its dE/dP 7 meV per GPa, though a soft crystal's error per GPa can be many times that."}, "notes": ["The slopes leave out spin–orbit coupling, which can change them.", "The remaining notes are on the crystal's structure and ground state.", "r²SCAN puts Cu's and Ag's filled d levels too high, so such a compound's gap is typically 0.6 to 1.1 eV too narrow, and can close.", "With spin–orbit coupling a gap in r²SCAN is usually too narrow, so it needn't be nearer the real one than the gap without."], "values": {"gap_slope_with_pressure_meV_per_GPa": 41.6, "gap_slope_with_log_volume_eV": -2.85, "least_direct_gap_slope_with_log_volume_eV": -2.85, "hydrostatic_bulk_modulus_GPa": 68.6}, "structure": {"cell": {"a": 4.183, "c": 9.701}, "sites": [["Ag", "2c", 0.5, 0, 0], ["La", "1a", 0, 0, 0.3555], ["La", "1b", 0.5, 0.5, 0.5995], ["O", "2c", 0.5, 0, 0.4788], ["Te", "1a", 0, 0, 0.7943], ["Se", "1b", 0.5, 0.5, 0.1888]], "relaxed_in": "r²SCAN", "starting_structure": "a calculated one from the Open Quantum Materials Database"}, "ground_state": {"method": "r²SCAN", "program": "dft", "energy_above_hull_meV_per_atom": 3, "band_gap_eV": 1.64, "band_gap_with_spin_orbit_eV": 1.45, "magnetic_order": "none"}, "notes_on_the_results": {"notes": ["With 2% less and more volume (steps of 0.02 in ln V), and the shape and atoms relaxed, the pressure changes by +1.43 and −1.31 GPa, which is a bulk modulus of 68.6 GPa. Each 1% of volume changes a by 0.23% and c by 0.55%.", "The r²SCAN gap changes by +56 meV when squeezed and by −58 meV when stretched, so dE/d ln V is −2.85 eV and dE/dP is 41.6 meV per GPa.", "The gap stays direct, so the least direct gap has nearly the same slope."]}, "run_times": {"this_property": ["r²SCAN relaxation in a fixed cell, 5 runs (8 atoms, 256 k-points): from 31 s (3 steps) to 55 s (4 steps) on 4 vCPUs (AMD EPYC), summing to 3.2 min.", "r²SCAN single point with band energies, 3 runs (8 atoms, 64 k-points, bands at 30 k-points): 11 to 17 s each on 4 vCPUs (AMD EPYC), summing to 45 s.", "Together these used 16 vCPU-minutes."]}}